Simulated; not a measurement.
{"formula": "MgHgSe2", "space_group": "R3m", "property": "refractive index and optical absorption", "method": {"name": "r²SCAN+rVV10 by independent particles, moved to HSE06's gap, without excitons, local fields, phonons or spin–orbit coupling", "program": "dft", "known_error": "In our tests on 54 crystals with direct gaps over 1.2 eV, it missed the refractive index measured below the gap by 3% on average, while Abbe numbers were about a quarter too high, and absorption near the edge was often only half the measured."}, "notes": ["If p, d or f levels of Hg form a band edge, spin–orbit coupling mixes them, which can shrink the spread between polarisations.", "The onsets share the error of HSE06's gap. In our tests on 150 semiconductors to which it gave 1 to 4 eV, HSE06 missed the measured gap by 0.3 eV on average, and was up to about 1 eV too narrow in ionic ones.", "The remaining notes are on the crystal's structure and ground state.", "Without spin–orbit coupling, a narrow gap in r²SCAN+rVV10 of a compound of Sb, Te, Hg or Tl can be too wide as well as too narrow."], "caution": "Some of these results are doubtful; see the notes after them.", "values": {"refractive_index_at_long_wavelengths": 2.6, "electronic_permittivity": 6.75, "refractive_index_at_589_nm": 2.73, "refractive_index_at_589_nm_by_polarisation": {"across c": 2.74, "along c": 2.73}, "birefringence_at_long_wavelengths": 0.09, "birefringence_at_589_nm": 0.003, "abbe_number": null, "onset_of_direct_absorption_at_1_per_μm_eV": 1.14, "onset_above_band_gap_eV": 0.03, "onset_of_direct_absorption_at_10_per_μm_eV": 2.33, "direct_absorption_at_589_nm_per_μm": 8.2, "efficiency_of_an_ideal_solar_cell_0.5_μm_thick_by_direct_absorption_percent": 31.7}, "structure": {"cell": {"a": 4.283, "c": 20.75}, "sites": [["Mg", "3a", 0, 0, 0], ["Hg", "3a", 0, 0, 0.4967], ["Se", "3a", 0, 0, 0.3685], ["Se", "3a", 0, 0, 0.8761]], "relaxed_in": "r²SCAN+rVV10", "starting_structure": "a calculated one from the Alexandria database"}, "ground_state": {"method": "r²SCAN+rVV10", "program": "dft", "energy_above_hull_meV_per_atom": 36, "magnetic_order": "none"}, "notes_on_the_results": {"notes": ["Every transition is moved up by 0.48 eV, which makes the least direct gap 1.12 eV, as in HSE06. That is also its band gap.", "The transition across r²SCAN+rVV10's least direct gap, at Γ, is allowed: its Kane energy 2|p|²/m is 6.2 eV, as a mean over polarisations (9.3 across c and 0.00 along c). That is summed over the 2 transitions within about 0.03 eV of the lowest.", "Some polarisation reaches 1 per μm at 1.13 eV, and at 1.43 eV all of them do, a spread of 0.30 eV. By axis, it is first reached at 1.13 eV across c and 1.43 eV along c.", "Up to 8 eV, the mean ε₂, smoothed, has peaks of 6.1 at 3.7 eV, 5.6 at 5.1 eV and 8.8 at 6.5 eV.", "Light of 589 nm lies above the direct gap, so the index there is the real part of a complex one, which we haven't tested and which can change fast with the wavelength. The mean index doesn't rise from 656 nm to 486, where it is 2.74 and 2.71, so it has no Abbe number.", "Sunlight (AM1.5G) offers 43.9 mA/cm² above the band gap of 1.12 eV, of which a film 500 nm thick on a mirror, with no reflection at its front, absorbs 41.9. With only the radiative loss of a perfect absorber with that gap, a film's efficiency would be 31.7%.", "Spin–orbit coupling, which is left out, narrows the least direct gap by 0.12 eV, and may move the onsets by as much."]}, "run_times": {"this_property": ["HSE06 single point with band energies (4 atoms, 196 k-points, bands at 1 k-point): 31 s on 16 vCPUs (Intel Xeon).", "r²SCAN+rVV10 single point with independent-particle optics, 2 runs (4 atoms, 256 k-points): 14 s (1 k-point for the optics, 7 empty bands) and 3.6 min (21 empty bands) on 4 vCPUs (AMD EPYC).", "Together these used 24 vCPU-minutes."]}}